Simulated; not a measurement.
{"title": "the first reaction of Cl₂ near the Si–Si dimer bond of (*Si)₂(*SiCl)SiCl, on Si(100)-(2×1), with one Cl on each dimer atom (strained by -2%)", "sort": "an etchant's first reaction at a bond", "process": "chemical etching, by neutral molecules or atoms in a vacuum, with no ions, light or solvent", "equation": "the surface + Cl₂(g) → Cl (held as an anion, with a Bader charge of -0.6, near the surface but with no covalent bond to it) + Cl (on the site's own Si49 and its neighbour Si52), with the surface's Si49–Si52 (the named bond) parted", "notation": "A star marks an atom that is bound to the rest of the solid, a dot a dangling bond, and (g) one molecule or atom in the gas.", "surface": "Si(100)-(2×1), with one Cl on each dimer atom. The slab was compressed by 2% along both directions of its plane, and its held atoms kept their heights.", "molecules": ["Cl₂, chlorine"], "method": {"slab": "The slab was cut from the bulk crystal, with 7 atomic layers and an H-capped back. The lowest 2 layers and their H are held. For this record DFT relaxed all but the 32 held atoms of the slab's 80 (Si₅₆H₁₆Cl₈), in a periodic cell of 10.65 by 10.65 Å at 90° (1.14 nm²) that is 30 Å high. The cell's sides and the held atoms' places were set beforehand, with our DFT code, another plane-wave PAW code.", "dft": "Plane-wave PAW DFT in VASP 6.6.1, with a cutoff of 500 eV, a 2×2 mesh of k-points shifted from Γ by 0.5 and 0.5 of a step, Gaussian smearing of 0.01 eV and a dipole correction. Each gas is one molecule in a box, at the same cutoff. The PAW datasets are VASP's Cl_h, H_GW and Si, whose projectors are applied in real space on slabs. Structures were converged on r²SCAN+rVV10's own forces, to 0.03 eV/Å unless a doubt says otherwise, by our optimiser, in which a learned potential only chooses the next point. Each energy is then a single point from a fresh start, with its total moment held at a whole number. Where a closed shell on a slab had orbitals that polarise easily, or a narrow gap, a start with opposed moments was tried too, and a triplet if that won, if the gap was narrow or, in r²SCAN+rVV10, if one atom had filled and empty levels close together. A molecule with a small gap was tried at other total moments. Other methods began from r²SCAN+rVV10's moments, and on a slab kept an open shell's total. The lowest state is given, and that search can miss a lower one. The values in HSE06-D3(BJ), rev-vdW-DF2 and RPBE are such single points on r²SCAN+rVV10's structures, and not those methods' own minima or saddles. RPBE has no dispersion term, so can put a state that dispersion binds, as it does a large adsorbed molecule, far too high. Short launches in RPBE start each run, seed its spins, and print the charges of r²SCAN+rVV10's orbitals, which they then hold still. Their energies and forces, of which VASP can warn, aren't used. HSE06's exact exchange is on VASP's coarser grid (PRECFOCK = Fast), which by an estimate puts about 1% of such cases off by 0.02 to 0.05 eV, or over 10% of a small value.", "search": "Paths were searched with the potential PET-MAD (PET-MAD-S 1.6, learned from r²SCAN without spin), with D3(BJ) added. From 3 choices of reacting atoms it relaxed 112 poses with the bonds half made, tried to climb from 18 of them to saddles, and drove the bonds from 10 other starts, and found 13 paths, repeats included. The choices were of these sorts: end on; side on. 2 of the lowest paths were then tried in DFT. The record gives one that runs downhill from the gas if there is one, and otherwise the lowest, preferring those without side reactions. Each saddle has a negative curvature in DFT, and was followed down on both sides. A lower path, or another reaction altogether, may exist. Any barrier between the gas and the path's start wasn't searched for in DFT. Beside those counts, a second search from 40 new starts, with another learned potential, offered DFT no further path. Paths that begin after some other reaction were refused.", "clusters": "A value “on a cluster” is the slab's in HSE06-D3(BJ), plus the named method's less HSE06-D3(BJ)'s on H12Cl4Si9, which is cut from each structure around the reacting atoms, with H on its 12 cut bonds. A gas is its own cluster. Those runs are PySCF's, all-electron and scalar-relativistic (X2C), with density fitting and no counterpoise correction. The functionals are in x2c-TZVPPall with added diffuse functions, and the VV10 and rVV10 terms are evaluated on densities that were converged without them. Whatever the cluster leaves out, such as most of a molecule's binding by dispersion, stays the hybrid's. As a test of the cut, the change from r²SCAN+rVV10 to HSE06-D3(BJ) in the barrier differs by 0.02 eV between cluster and slab, or 3% of that value. In six steps of deposition, ωB97M-V's values on a cluster lay a mean 0.07 eV (6%) from its values on the whole slab in our DFT code, mostly binding more, and 0.19 eV (25%) for one adsorption.", "zero_point_terms": "They are harmonic, from the vibrations of 7 atoms at and around the reacting bonds, with all the others held. DFT's are from central differences of 0.03 Å, which soften the turning of an X–H, so that a free H₂'s or HF's reads up to about 200i cm⁻¹. "}, "known_errors": ["Where 17 saddles from the same search were set against experiments, mostly for small molecules on silicon and metals, r²SCAN+rVV10's energy from the gas was off by 0.38 eV on average (70% of their mean size), and too low in 16. Against seven measured activation energies of eliminations from silanes, halodisilanes and germanes in the gas, r²SCAN+rVV10 with zero-point terms was off by 0.18 eV on average (8%), and missed our mark on the changes between like reactions (0.28 eV off, or about 100% of their mean size). On those molecules ωB97M-V (7%) and CCSD(T) (5%) met our marks. The highest step of one atom's removal didn't predict the measured activation energies of eight whole etches of Si and SiO₂, and missed our mark. Three of those, all by halogens or their atoms, had a stage for which no path to a stable product was found, and the other five were off by 0.8 eV on average (about 80%). These checks, and any counts of repeated searches, are from calculations in our DFT code, another code. The quickest 26 of 28 steps that were searched afresh in both codes had the same sort of outcome, though in one a search found only a part of the path. Their r²SCAN+rVV10 barriers and other energies differed by a mean 0.018 eV (under 2%), and by at most 0.05 eV but for two reaction energies (0.13 and 0.28 eV), whose searches probably found different products. The other 2 weren't compared.", "In a random 44 steps with a whole barrier, a harder search from another seed moved that by a mean 0.04 eV (3%), and lowered no highest saddle by over 0.05 eV, but in two it found only a barrier 0.3 or 0.5 eV (5 or 48%) higher. Of eight with a partial or stray path, it lowered one by 1.05 eV (75% of those barriers' mean). Of 11 with no barrier, it gave a saddle in one. ", "Energies are electronic ones, extrapolated to no smearing, with no zero-point, thermal or entropy terms and no spin–orbit coupling. They hold for this slab and coverage, and the slab's size wasn't varied for this case.", "Only this bond was searched, so the etchant may react more easily at another. "], "doubts": ["Some of these results are doubtful; see the notes after them."], "reacting_bonds": {"mechanism_searched": "A search for the cleavage of just this bond found no path from the whole etchant and surface. So this one asked only for one Cl–Cl bond's parting beside it, and the equation tells what followed.", "how_the_search_began": "end on", "bonds_to_break": ["Cl81–Cl82"], "pairs_that_the_search_drew_together": ["Si52–Cl81"]}, "outcome": "One saddle was found on the path.", "values": [{"quantity": "barrier", "definition": "The energy of the saddle less that of the path's start.", "eV": {"r²SCAN+rVV10": 0.72, "HSE06-D3(BJ)": 0.89, "rev-vdW-DF2": 0.6, "RPBE": 1.29, "ωB97M-V on a cluster": 1.12}, "agreement": "The slab's 3 methods with dispersion span 0.29 eV, or 40% of r²SCAN+rVV10's value.", "zero_point_term_to_add_eV": {"r²SCAN+rVV10": -0.01}}, {"quantity": "saddle's energy from the gas", "definition": "The energy of the saddle less that of the reactants apart. It's negative where the saddle lies below the gas's level.", "eV": {"r²SCAN+rVV10": 0.54, "HSE06-D3(BJ)": 0.71, "rev-vdW-DF2": 0.42, "RPBE": 1.41, "ωB97M-V on a cluster": 0.96}, "agreement": "The slab's 3 methods with dispersion agree on the sign, and span 0.29 eV, or 54% of r²SCAN+rVV10's value. RPBE, without dispersion, has the same sign as r²SCAN+rVV10.", "zero_point_term_to_add_eV": {"r²SCAN+rVV10": 0.0}}, {"quantity": "reverse barrier", "definition": "The energy of the saddle less that of the path's end.", "eV": {"r²SCAN+rVV10": 0.61, "HSE06-D3(BJ)": 0.55, "rev-vdW-DF2": 0.48, "RPBE": 0.38, "ωB97M-V on a cluster": 0.66}, "agreement": "The slab's 3 methods with dispersion span 0.13 eV, or 21% of r²SCAN+rVV10's value.", "zero_point_term_to_add_eV": {"r²SCAN+rVV10": -0.03}}, {"quantity": "largest rise", "definition": "Each method's own largest rise from one state to a later one, between the reactants and the products, among the states that it calculated. In r²SCAN+rVV10 it's from the path's start to the saddle.", "eV": {"r²SCAN+rVV10": 0.72, "HSE06-D3(BJ)": 0.89, "rev-vdW-DF2": 0.6, "RPBE": 1.41, "ωB97M-V on a cluster": 1.12}, "agreement": "The slab's 3 methods with dispersion span 0.29 eV, or 40% of r²SCAN+rVV10's value.", "zero_point_term_to_add_eV": {"r²SCAN+rVV10": -0.01}}, {"quantity": "adsorption energy", "definition": "The energy of the path's start less that of the reactants apart. It's negative where the gas binds, before it reacts. Only places near the reacting sites were searched.", "eV": {"r²SCAN+rVV10": -0.18, "HSE06-D3(BJ)": -0.18, "rev-vdW-DF2": -0.18, "RPBE": 0.12, "ωB97M-V on a cluster": -0.16}, "agreement": "The slab's 3 methods with dispersion agree on the sign, and span 0.00 eV, or 0% of r²SCAN+rVV10's value. RPBE, without dispersion, has the opposite sign to r²SCAN+rVV10.", "zero_point_term_to_add_eV": {"r²SCAN+rVV10": 0.01}}, {"quantity": "reaction energy", "definition": "The energy of the path's end less that of the reactants apart. It's negative where the step releases energy. The product is the minimum in which this path ends, and may not be the lowest.", "eV": {"r²SCAN+rVV10": -0.07, "HSE06-D3(BJ)": 0.16, "rev-vdW-DF2": -0.06, "RPBE": 1.03, "ωB97M-V on a cluster": 0.29}, "agreement": "The slab's 3 methods with dispersion disagree on the sign, and span 0.23 eV. RPBE, without dispersion, has the opposite sign to r²SCAN+rVV10. ωB97M-V on a cluster has the opposite sign to r²SCAN+rVV10.", "zero_point_term_to_add_eV": {"r²SCAN+rVV10": 0.03}}], "rate_constants": {"about": "log₁₀ of rates in s⁻¹ over one saddle at one site, by harmonic transition-state theory. Each takes its method's energies, and r²SCAN+rVV10's quantum vibrations of the atoms that the zero-point terms cover, with those under 50 cm⁻¹ raised to that. The spread is that of the methods with dispersion. It isn't the whole error, since tunnelling, other paths, anharmonic motion and the other atoms' entropy are left out. None is given where a barrier is too low for the theory, or from a molecule that the method binds by under 3kT. They haven't been checked against measurements, and aren't rates of growth or etching.", "tables": [{"of": "From the gas over the saddle. It's for a free site and an ideal gas at 1 Torr, and holds while adsorbed molecules mostly desorb again. None is given where they would mostly fill the site.", "rates": [{"celsius": 25, "log10_per_second": {"r²SCAN+rVV10": -7.4, "HSE06-D3(BJ)": -10.3, "rev-vdW-DF2": -5.3, "RPBE": -22.1, "ωB97M-V on a cluster": -14.5}, "spread_in_decades": 9.2}, {"celsius": 250, "log10_per_second": {"r²SCAN+rVV10": -3.2, "HSE06-D3(BJ)": -4.8, "rev-vdW-DF2": -2.0, "RPBE": -11.6, "ωB97M-V on a cluster": -7.2}, "spread_in_decades": 5.2}, {"celsius": 600, "log10_per_second": {"r²SCAN+rVV10": -0.8, "HSE06-D3(BJ)": -1.8, "rev-vdW-DF2": -0.1, "RPBE": -5.8, "ωB97M-V on a cluster": -3.2}, "spread_in_decades": 3.1}]}, {"of": "From the path's start over the saddle. The molecule can desorb instead, so this doesn't rank gases by how readily they react.", "rates": [{"celsius": 25, "log10_per_second": {"r²SCAN+rVV10": -0.4, "HSE06-D3(BJ)": -3.3, "rev-vdW-DF2": 1.7, "RPBE": null, "ωB97M-V on a cluster": -7.1}, "spread_in_decades": 8.8}, {"celsius": 250, "log10_per_second": {"r²SCAN+rVV10": 4.7, "HSE06-D3(BJ)": 3.1, "rev-vdW-DF2": 5.9, "RPBE": null, "ωB97M-V on a cluster": 0.9}, "spread_in_decades": 5.0}]}, {"of": "Backwards from the path's end over the saddle.", "rates": [{"celsius": 25, "log10_per_second": {"r²SCAN+rVV10": 2.7, "HSE06-D3(BJ)": 3.7, "rev-vdW-DF2": 4.9, "RPBE": 6.5, "ωB97M-V on a cluster": 1.8}, "spread_in_decades": 3.1}, {"celsius": 250, "log10_per_second": {"r²SCAN+rVV10": 7.1, "HSE06-D3(BJ)": 7.6, "rev-vdW-DF2": 8.3, "RPBE": 9.2, "ωB97M-V on a cluster": 6.5}, "spread_in_decades": 1.8}, {"celsius": 600, "log10_per_second": {"r²SCAN+rVV10": 9.4, "HSE06-D3(BJ)": 9.7, "rev-vdW-DF2": 10.1, "RPBE": 10.7, "ωB97M-V on a cluster": 9.0}, "spread_in_decades": 1.1}]}]}, "states": {"about": "All of these are r²SCAN+rVV10's, unless a key names another method. An atom's number is its place in the cell, and a bonded neighbour is any atom within about 1.3 times the sum of the covalent radii, which at a saddle can be a mere contact. Energies count from the surface before the step, with any arriving gas far away. An imaginary wavenumber is from DFT's curvature along a direction that the optimiser's model gave, so its size is roughly a lower limit. A slab's gap and edges are those of the whole thin slab at its k-points, surface states and underside included, so they aren't the material's own. Those points omit Γ, so they can overstate even the slab's gap, and serve only to compare states. Where a molecule has no bound empty level, its LUMO is a state of its box. The dipole is the whole cell's, and is positive where its positive end is on top. Bader's charges are left out where their basins were doubtful, and on a slab with covalent bonds between like atoms, where their signs can mislead. Hirshfeld's are on another scale, and are usually several times smaller. ", "in_order": [{"state": "the surface before the step", "is": "a minimum", "bonded_neighbours_Å": {"Si52": "Cl76 2.05, Si43 2.33, Si44 2.33, Si49 2.40"}, "hirshfeld_charges_e": {"Si52": 0.1}, "gap_eV": {"r²SCAN+rVV10": 1.44, "HSE06-D3(BJ)": 1.89}, "band_edges_from_the_vacuum_eV": {"r²SCAN+rVV10": {"highest_filled": -6.03, "lowest_empty": -4.59}, "HSE06-D3(BJ)": {"highest_filled": -6.32, "lowest_empty": -4.43}}, "dipole_e_Å": -0.63}, {"state": "the arriving gas", "is": "a molecule of Cl₂", "lengths_Å": {"Cl81–Cl82": 1.99}, "bonded_neighbours_Å": {"Cl81": "Cl82 1.99", "Cl82": "Cl81 1.99"}, "hirshfeld_charges_e": {"Cl81": 0.0, "Cl82": 0.0}, "homo_lumo_gap_eV": {"r²SCAN+rVV10": 3.5, "HSE06-D3(BJ)": 4.8}}, {"state": "the path's start", "is": "a minimum", "energy_eV": -0.18, "lengths_Å": {"Cl81–Cl82": 1.99, "Si52–Cl81": 4.57}, "bonded_neighbours_Å": {"Si52": "Cl76 2.06, Si43 2.34, Si44 2.34, Si49 2.41", "Cl81": "Cl82 1.99", "Cl82": "Cl81 1.99"}, "hirshfeld_charges_e": {"Si52": 0.1, "Cl81": -0.01, "Cl82": -0.01}, "gap_eV": {"r²SCAN+rVV10": 1.43, "HSE06-D3(BJ)": 1.89}, "dipole_e_Å": -0.67}, {"state": "the saddle", "is": "a saddle", "energy_eV": 0.54, "lengths_Å": {"Cl81–Cl82": 2.13, "Si52–Cl81": 2.69}, "bonded_neighbours_Å": {"Si52": "Cl76 2.06, Cl81 2.69, Si43 2.34, Si44 2.35", "Cl81": "Cl82 2.13, Si52 2.69, Si49 2.70", "Cl82": "Cl81 2.13"}, "hirshfeld_charges_e": {"Si52": 0.11, "Cl81": 0.04, "Cl82": -0.08}, "gap_eV": {"r²SCAN+rVV10": 1.02, "HSE06-D3(BJ)": 1.57}, "dipole_e_Å": -0.73, "other_bonds_since_the_reactants": "Si49–Cl81 formed"}, {"state": "the path's end", "is": "a minimum", "energy_eV": -0.07, "lengths_Å": {"Cl81–Cl82": 2.61, "Si52–Cl81": 2.26}, "bonded_neighbours_Å": {"Si52": "Cl76 2.03, Cl81 2.26, Si43 2.31, Si44 2.31", "Cl81": "Si49 2.19, Si52 2.26", "Cl82": "none"}, "hirshfeld_charges_e": {"Si52": 0.14, "Cl81": 0.11, "Cl82": -0.45}, "gap_eV": {"r²SCAN+rVV10": 0.9, "HSE06-D3(BJ)": 1.3}, "dipole_e_Å": -1.39, "other_bonds_since_the_reactants": "Si49–Cl81 formed, and Si49–Si52 parted"}]}, "structures": {"about": "Positions in Å of the reacting groups and the atoms that hold them, with the vacuum along +z. The minima and saddles are r²SCAN+rVV10's. The slab is periodic in its plane, so two bonded atoms may be printed a cell apart.", "the path's start": "Si43 3.94 1.39 13.80; Si44 6.60 4.05 13.80; Si49 3.14 4.86 15.04; Si52 4.84 3.15 15.04; Cl76 5.38 2.64 16.97; Cl81 3.12 2.71 19.25; Cl82 1.55 2.81 20.47", "the saddle": "Si43 3.93 1.39 13.84; Si44 6.57 4.10 13.75; Si49 3.08 4.94 15.09; Si52 4.94 3.08 15.10; Cl76 6.18 2.35 16.57; Cl81 3.18 3.17 17.13; Cl82 2.60 2.56 19.08", "the path's end": "Si43 3.90 1.35 13.74; Si44 6.64 4.09 13.74; Si49 2.77 5.21 14.97; Si52 5.13 2.86 14.99; Cl76 6.09 1.87 16.48; Cl81 3.92 4.08 16.45; Cl82 3.10 4.98 18.76"}, "notes_on_the_results": {"doubts": ["By the path's end, Si49–Si52 parted too. The search didn't ask for that, and the energies include it."]}, "run_times": ["search for the step's paths with the learned potential PET-MAD and D3(BJ), 2 runs (82 atoms): 1,395 to 2,851 s each on 16 vCPUs (AMD EPYC).", "starts for a second search with the learned potential PET-MAD and D3(BJ), 2 runs (82 atoms): 228 to 278 s each on 8 vCPUs (AMD EPYC, Intel Xeon).", "searches for saddles and their ends with a learned potential, and not DFT, 2 runs (82 atoms): 62 to 238 s each on one shared H100.", "search for the lowest product with the learned potential PET-MAD and D3(BJ) (82 atoms): 190 s on 16 vCPUs (AMD EPYC).", "single points of a molecule or a capped cluster in HSE06-D3(BJ), ωB97M-V, r²SCAN+rVV10, in a triple-zeta basis, in PySCF, 4 runs (23 to 25 atoms): 245 to 563 s each on 16 vCPUs (AMD EPYC).", "single points of a molecule or a capped cluster in HSE06-D3(BJ), ωB97M-V, r²SCAN+rVV10, in a triple-zeta basis, in PySCF (2 atoms): 11 s on 8 vCPUs (Intel Xeon).", "search for open lines to the bond with the learned potential PET-MAD and D3(BJ) (82 atoms): 382 s on 16 vCPUs (AMD EPYC).", "search for an intact product with the learned potential PET-MAD and D3(BJ) (82 atoms): 334 s on 16 vCPUs (AMD EPYC)."]}